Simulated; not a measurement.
{"formula": "Sr5Si3H", "space_group": "I4/mcm", "property": "relaxed structure and formation energy", "method": {"name": "r²SCAN", "program": "dft", "known_error": "On alloys and other crystals with few anions or none in our tests, it missed measured formation enthalpies by 0.05 eV per atom and volumes by 1.5% on average. Its competing phases and elements may have used any of our builds. Put on one zero, their energies agreed within 0.13 meV per atom in nine of ten, but about one magnetic run in fifty ended in another state."}, "notes": ["A learned potential took the relaxation's first steps, and DFT finished it. No distortion of lower symmetry was looked for, except any that an order of spins or orbitals brings, so the crystal may be unstable against one.", "The hull is built from a list of measured and predicted phases of these elements, in the same method. Most of those were relaxed by a learned potential and then loosely by DFT, which in a few left the potential's cell as it was.", "The states at the Fermi level are averaged over about 0.1 eV.", "A label such as Sr1 counts that element's sites, in the structure's order.", "The formation energy is relative to fcc Sr (ferromagnetic in r²SCAN, unlike the real metal; the moments lower that metal by about 8 meV per Sr atom), diamond Si and H₂ molecules.", "Our list of phases has no other structure of this formula, so none was compared."], "caution": "Some of these results are doubtful; see the notes after them.", "structure": {"cell": {"a": 8.092, "c": 15.639}, "sites": [["Sr", "4c", 0, 0, 0], ["Sr", "16l", 0.17, 0.67, 0.1497], ["Si", "4a", 0, 0, 0.25], ["Si", "8h", 0.3953, 0.8953, 0], ["H", "4b", 0, 0.5, 0.25]], "relaxed_in": "r²SCAN", "before_relaxation": {"source": "a guess, made by putting other elements into another crystal's structure, and relaxing or resizing it with learned potentials", "space_group": "I4/mcm", "cell": {"a": 8.103, "c": 15.604}, "sites": [["Sr", "4c", 0, 0, 0], ["Sr", "16l", 0.1709, 0.6709, 0.1486], ["Si", "4a", 0, 0, 0.25], ["Si", "8h", 0.3968, 0.8968, 0], ["H", "4b", 0, 0.5, 0.25]]}}, "values": {"formation_energy_eV_per_atom": -0.522, "energy_above_hull_meV_per_atom": 2, "cohesive_energy_eV_per_atom": 3.34, "band_gap_eV": 0.0, "states_at_fermi_level_per_eV_per_atom": 0.46, "unenhanced_sommerfeld_coefficient_mJ_per_K2_per_mol_of_atoms": 1.08, "density_g_per_cm3": 3.39, "volume_Å3_per_atom": 28.45, "magnetic_order": "ferromagnetic", "kind_of_order_is_decided_in_this_method": false, "net_moment_μB_per_formula_unit": 0.98, "dimensions_of_bonding": 3, "is_polar": false, "nearest_neighbours_Å": {"Si–Si": 2.4, "Sr–H": 2.5, "Sr–Si": 3.27}, "neighbours": {"Sr1": "6 Si (4 at 3.31 and 2 at 3.91 Å) and 8 Sr at 3.81 Å", "Sr2": "1 H at 2.50 Å, 5 Si (2 at 3.27, 2 at 3.39 and 1 at 3.48 Å) and 4 Sr (1 at 3.63, 2 at 3.81 and 1 at 3.89 Å)", "Si1": "10 Sr (8 at 3.39 and 2 at 3.91 Å)", "Si2": "1 Si at 2.40 Å and 8 Sr (4 at 3.27, 2 at 3.31 and 2 at 3.48 Å)", "H": "4 Sr at 2.50 Å [HSr₄ tetrahedron, angles 102 to 113°]"}, "lowest_mixture_of_other_formulas": [{"formula": "Sr2Si", "space_group": "Pnma", "share_of_atoms": 0.5, "formation_energy_eV_per_atom": -0.463, "structure_is_from": "the Materials Project"}, {"formula": "SrSi", "space_group": "Cmcm", "share_of_atoms": 0.333, "formation_energy_eV_per_atom": -0.547, "structure_is_from": "the Materials Project"}, {"formula": "SrH2", "space_group": "Pnma", "share_of_atoms": 0.167, "formation_energy_eV_per_atom": -0.661, "structure_is_from": "the Materials Project"}], "energy_above_that_mixture_meV_per_atom": 2}, "notes_on_the_results": {"notes": ["The relaxed crystal is itself among the listed phases, one built by analogy with a form of Eu₅Si₃H.", "The magnetic order is undecided, since a rougher run with opposed spins, which are slight within the atomic spheres, ended near or below parallel spins and wasn't followed up. DFT often gives a metal weak moments that the real one lacks, so this one's may not be real."]}, "run_times": {"relaxation_and_ground_state": ["The learned potential PET-MAD, first guess at the structure, which DFT may not use (18 atoms): 16 s on 4 vCPUs (AMD EPYC).", "r²SCAN single point, 2 runs (18 atoms): 18 s (16 k-points, spin-polarised) and 19 s (75 k-points, light settings) on 4 vCPUs (Intel Xeon).", "r²SCAN single point, 11 runs: from 9 s to 3.1 min (both of those: 18 atoms, 75 k-points, spin-polarised, light settings) on 16 vCPUs (Intel Xeon), summing to 5.7 min.", "r²SCAN relaxation, 2 runs (18 atoms, 75 k-points): 9 s (spin-polarised, 4 steps) and 35 s (5 steps) on 16 vCPUs.", "r²SCAN single point with band energies, 2 runs (18 atoms, 200 k-points, spin-polarised): 13 s (bands at 61 k-points) and 18 s (bands at 4 k-points) on 16 vCPUs.", "Together these used 1.9 vCPU-hours."]}}